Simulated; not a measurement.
{"formula": "InGaBi", "space_group": "P2_1/m", "property": "orbital make-up of the electronic states", "method": {"name": "r²SCAN+rVV10, with Löwdin's projections of the states", "program": "our DFT code", "known_error": "In our tests on 61 crystals, our DFT code and VASP agreed within 0.05 eV on a centre and 1 point on a share nine times in ten, but another choice of orbitals often changes a share by 10 to 60% of itself, and typically moves a centre by 0.1 eV, or by 0.3 for an early metal's d and 0.7 for a metal's p."}, "notes": ["Our DFT code projects the states on free atoms' orbitals, made orthogonal by Löwdin's method, and our own script averages over energy, so counts and shares are approximate.", "A shell's centre is the mean energy of the middle 80% of its filled states, over all its element's atoms, and its marks are the means around their 10% and 90% points. Its count includes its share of the bonds, so a formally empty shell has one too.", "Energies are from the Fermi level, and states are counted down to −17 eV. A shell may have gaps between its marks, so its centre is a mean and needn't be a level. Weight in a distant band can pull a mark far out, and the centre too.", "Densities of states are of both spins, and are converged to about 5%, except beside narrow peaks and in dips. Those at the Fermi level are averaged over about 0.1 eV, so beside a steep edge they take in its tail.", "The rest of the states lies in shells that aren't named, such as most elements' outer s, or in no orbital, as between the atoms.", "These states are calculated without spin–orbit coupling, which would split Bi 6p and In 5p."], "caution": "The crystal's structure or ground state is in some doubt; see the notes after the results.", "structure": {"cell": {"a": 4.311, "b": 5.485, "c": 6.782, "beta": 104.28}, "sites": [["In", "2e", 0.1497, 0.25, 0.1104], ["Ga", "2e", 0.8281, 0.25, 0.4273], ["Bi", "2e", 0.4573, 0.25, 0.7288]], "relaxed_in": "r²SCAN+rVV10", "starting_structure": "a calculated one from the Alexandria database"}, "values": {"filled_shells": {"In 5s": {"electrons_per_atom": 1.4, "centre_eV": -4.82, "lower_mark_eV": -7.9, "upper_mark_eV": -1.3}, "In 5p": {"electrons_per_atom": 1.6, "centre_eV": null, "lower_mark_eV": null, "upper_mark_eV": -0.6}, "Ga 4s": {"electrons_per_atom": 1.4, "centre_eV": -5.63, "lower_mark_eV": -9.0, "upper_mark_eV": -1.6}, "Ga 4p": {"electrons_per_atom": 1.9, "centre_eV": null, "lower_mark_eV": null, "upper_mark_eV": -0.7}, "Bi 6s": {"electrons_per_atom": 1.7, "centre_eV": -10.75, "lower_mark_eV": -12.2, "upper_mark_eV": -4.7}, "Bi 6p": {"electrons_per_atom": 3.0, "centre_eV": -3.01, "lower_mark_eV": -7.0, "upper_mark_eV": -0.8}}, "states_at_the_fermi_level_per_eV_per_atom": 0.42, "mean_states_per_eV_per_atom_in_ranges_from_the_fermi_level": {"−1.5 to 0 eV": 0.44, "−0.3 to 0 eV": 0.4, "0 to 0.3 eV": 0.46, "0 to 1.5 eV": 0.44}, "shares_at_the_fermi_level_percent": {"Bi 6p": 30, "In 5p": 25, "Ga 4p": 22, "Ga 4s": 9, "In 5s": 8, "Bi 6s": 4, "the rest": 2}, "states_at_the_fermi_level_per_eV_per_atom_of_its_element": {"In 5s": 0.1, "In 5p": 0.32, "Ga 4s": 0.11, "Ga 4p": 0.27, "Bi 6s": 0.046, "Bi 6p": 0.37}}, "ground_state": {"method": "r²SCAN+rVV10", "program": "our DFT code", "energy_above_hull_meV_per_atom": 83, "magnetic_order": "none"}, "notes_on_the_results": {"notes": ["Part of In 5p lies far down, among the s bands, which pull its lower mark down to −10.5 eV, and can pull its centre too, which comes out at −3.78 eV, so neither is given as a value.", "Part of Ga 4p lies far down, among the s bands, which pull its lower mark down to −10.8 eV, and can pull its centre too, which comes out at −3.77 eV, so neither is given as a value.", "Within 1.5 eV of the Fermi level the density of states, per eV and atom and averaged over about 0.1 eV, is highest (0.54) at −1.20 eV. Within 1.5 eV of the Fermi level it is lowest (0.37) at −0.45 eV.", "The remaining notes are on the crystal's structure and ground state.", "The crystal's relaxation moved far from the starting structure."]}, "run_times": {"this_property": ["Our DFT code, r²SCAN+rVV10 single point with density of states (6 atoms, 378 k-points, 1,920-point k-mesh for the density of states): 23 s on 16 vCPUs (AMD EPYC)."]}}